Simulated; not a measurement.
{"formula": "CsRbH2Cl4", "space_group": "I422", "property": "spin–orbit splittings at the band edges", "method": {"name": "r²SCAN with spin–orbit coupling", "program": "dft", "known_error": "In our tests on 11 semiconductors with no atom heavier than tellurium, r²SCAN's split-off energies were typically 5% under the measured ones (in Carrier and Wei, arXiv:cond-mat/0403409), while its gaps are usually too narrow, and its spin splittings have had only one test against measurement (Sakano et al., arXiv:1205.3005)."}, "notes": ["The bands, and so the gap, were made self-consistent with spin–orbit coupling, with no atom moved.", "The remaining notes are on the crystal's structure and ground state.", "The gap of a halide in r²SCAN+rVV10 is typically 25 to 35% too narrow, by our tests."], "values": {"r²SCAN_gap_without_the_coupling_eV": 6.2, "r²SCAN_gap_with_the_coupling_eV": 6.15, "valence_top_at": "Γ", "conduction_bottom_at": "Γ", "valence_spin_splitting_meV": 0, "valence_spin_splitting_coefficient_α_eV_Å": "under 0.05", "conduction_spin_splitting_meV": 0, "conduction_spin_splitting_coefficient_α_eV_Å": "under 0.05"}, "structure": {"cell": {"a": 7.171, "c": 8.509}, "sites": [["Cs", "2a", 0, 0, 0], ["Rb", "2b", 0, 0, 0.5], ["H", "4d", 0, 0.5, 0.25], ["Cl", "8j", 0.1534, 0.6534, 0.25]], "relaxed_in": "r²SCAN+rVV10", "starting_structure": "a calculated one from the Open Quantum Materials Database"}, "ground_state": {"method": "r²SCAN+rVV10", "program": "dft", "energy_above_hull_meV_per_atom": 11, "magnetic_order": "none"}, "notes_on_the_results": {"notes": ["Without the coupling, neither edge is a threefold level that lies clear of the other bands, so no split-off energy is given.", "Spins at the valence edge: the band's two branches lie within 1 meV of each other. Near Γ they have no splitting that is linear in k, or one with a coefficient under 0.05 eV Å. The fit gives about 0.006, which is too small to be resolved here.", "Spins at the conduction edge: the band's two branches lie within 1 meV of each other. Near Γ they have no splitting that is linear in k, or one with a coefficient under 0.05 eV Å."]}, "run_times": {"this_property": ["r²SCAN single point, 2 runs (8 atoms): 4 s (75 k-points) and 14 s (192 k-points) on 4 vCPUs.", "r²SCAN single point with band energies, 4 runs (8 atoms, 75 k-points): from 8 s (bands at 36 k-points) to 10 s (bands at 4 k-points) on 4 vCPUs (Intel Xeon), summing to 38 s.", "r²SCAN+SOC single point with band energies (8 atoms, 75 k-points, with a search for the band edges over many further k-points): 23 s on 16 vCPUs (Intel Xeon).", "Together these used 9.9 vCPU-minutes."]}}